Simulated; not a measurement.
{"formula": "SrCaAs2", "space_group": "P-62m", "property": "large polarons", "method": {"name": "r²SCAN+rVV10, by Fröhlich's model and Feynman's solution of it, from the band masses, the Born charges and the vibrations at Γ, with the response to a field in r²SCAN", "program": "dft", "known_error": "In our tests on six simple semiconductors and halides, the electrons' coupling lay within 20% of the value that follows from measurements in five (listed by Devreese, arXiv:cond-mat/0004497) and was half of it in CuCl (whose measured phonon we took from memory), and holes, edges of d or f bands and compounds of Pb, Bi or Po weren't tested."}, "notes": ["Spin–orbit coupling is left out. Where an edge is made of the levels of As, other than s levels, it can change that carrier's mass severalfold, and the other values change with the mass.", "Masses are in electron masses, at the polar phonons' energy from each band edge, and α is the Fröhlich coupling. The model leaves out short-range forces, which can trap a carrier whatever its α."], "caution": "Some of these results are doubtful; see the notes after them.", "values": {"electron_frohlich_coupling": 0.795, "electron_polaron_binding_meV": 21, "electron_polaron_mass_m_e": 0.32, "hole_frohlich_coupling": 0.799, "hole_polaron_binding_meV": 21, "hole_polaron_mass_m_e": 0.62, "mean_longitudinal_polar_phonon_meV": 26}, "structure": {"cell": {"a": 8.027, "c": 6.083}, "sites": [["Sr", "3f", 0.3544, 0, 0], ["Ca", "3g", 0.6856, 0, 0.5], ["As", "2e", 0, 0, 0.2118], ["As", "4h", "1/3", "2/3", 0.2946]], "relaxed_in": "r²SCAN+rVV10", "starting_structure": "a calculated one, made by putting other elements into a structure from the Materials Project or the Crystallography Open Database and relaxing it with the learned potential PET-OMat"}, "ground_state": {"method": "r²SCAN+rVV10", "program": "dft", "energy_above_hull_meV_per_atom": 9, "magnetic_order": "none"}, "notes_on_the_results": {"notes": ["ε∞ is 7.72 and ε₀ is 11.8, and 1/ε∞ − 1/ε₀, as a mean over directions, is 0.0463. The longitudinal polar modes that screen most lie between 19 and 29 meV.", "Electrons, at A: the conductivity mass is 0.26, and α uses ⟨√m⟩² = 0.49, over 2 bands. Summed over the polar modes, α is 0.80, and with a mean phonon of 27 meV the length √(ħ/2mω) is 17.2 Å. The polaron is bound by 21.4 meV, and its mass is 0.32. With the band's anisotropy, the coupling is taken to add to the polaron's mass as α = 1.25 would in a round band. By direction and band, the masses run from about 0.068 to 3.8 or more, so one mass stands for them only roughly. At 0.52 Å⁻¹ from this edge the band is still within 0.05 eV of it, where even the heaviest fitted mass would put it 0.27 eV away. So the band is flatter along that way than the model takes it to be, or has another valley there, and these carriers' values are rough.", "Holes, at Γ: the conductivity mass is 0.54, and α uses ⟨√m⟩² = 0.55, over 2 bands. Summed over the polar modes, α is 0.80, and with a mean phonon of 26 meV the length √(ħ/2mω) is 16.4 Å. The polaron is bound by 20.9 meV, and its mass is 0.62.", "With so narrow a calculated gap, ε∞ and a light band's mass can be far off, and the polarons' values with them.", "The remaining notes are on the crystal's structure and ground state.", "The crystal lies 9 meV per atom above another structure of this formula, one from our own calculations in space group P6_3/mmc.", "In r²SCAN+rVV10, a gap as narrow as this crystal's is often half the real one, or less."]}, "run_times": {"this_property": ["r²SCAN+rVV10 finite-difference Γ-point phonons with their ground state (12 atoms, 80 k-points): 62 s on 16 vCPUs (AMD EPYC).", "r²SCAN DFPT permittivity and Born charges with their ground state (12 atoms, 80 k-points, 288-point k-mesh for the density and further k-points of its own for the field's response): 2.0 min on 16 vCPUs (AMD EPYC).", "r²SCAN+rVV10 single point with band energies, 2 runs (12 atoms, 80 k-points, bands at 42 k-points): 13 to 14 s each on 16 vCPUs (AMD EPYC).", "r²SCAN+rVV10 single point with band energies (12 atoms, 80 k-points, bands at 21 k-points): 18 s on 4 vCPUs (AMD EPYC).", "Together these used 57 vCPU-minutes."]}}